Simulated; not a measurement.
{"property": "adsorption energy", "adsorbate": "CCTBA", "adsorbate_name": "dicobalt hexacarbonyl tert-butylacetylene", "adsorbate_formula": "C12H10Co2O6", "surface": "a free monolayer of WS₂", "series": ["Adsorption of CCTBA on layered materials, changing the material"], "definition": "The energy of the slab with one adsorbate, less those of the relaxed clean slab and the free adsorbate, so that a negative one means binding. It has no zero-point, thermal or spin–orbit term.", "method": "Plane-wave PAW DFT, with a dipole correction and Gaussian smearing of 0.01 eV, extrapolated to none. r²SCAN+rVV10 relaxed the slabs at a cutoff of 570 eV with a shifted 2×2 mesh. rev-vdW-DF2, RPBE-D3, HSE06-D3 and ωB97M-V are self-consistent single points on those structures, at 510 eV (570 for ωB97M-V). D3 is the dftd3 library's, with zero damping for RPBE and Becke–Johnson damping for HSE06. The free adsorbate is in a box, at Γ, relaxed from a conformer that the learned potential OrbMol chose. The DFT code's cutoffs are the middle of a smooth edge, and its single points have its search for lower electronic states. The slab's runs have no spin, and that with the adsorbate was tested for a magnetic state.", "slab": "The sheet has the bulk crystal's lattice, and one atom is held so that it can't drift. Its cell has 32 S and 16 W, and one adsorbate on one side, which is 0.72 per nm².", "search": "The learned potential PET-MAD with D3 and another learned potential proposed poses from 240 starts and 54 further moves. DFT took a few steps in 14 trials, and went on to relax 4. The search was for the whole molecule, and didn't look for its reactions, whose products may lie much lower. A further search with PET-MAD, from 80 more starts, let the molecule's ligands slip on its metal, and DFT's trials include its best whole poses. Starts were put in contact, so a barrier may lie between the gas and a structure here.", "known_errors": "Against 9 measured energies of hydrocarbons, N₂ and CO on graphite or graphene, r²SCAN+rVV10 passed our check. It missed them by 0.01 eV on average (3% of their mean), and changes between like cases by 0.02 eV (7%). The other methods' errors in the energies were 6% in rev-vdW-DF2 and 6% in RPBE-D3. None of those adsorbates had Co, so this case counts as unchecked. In 76 adsorptions of molecules on silicon and, less often, its oxide and nitride, mostly weak ones, the mean differences from our values corrected to CCSD(T) were 8% (0.05 eV) for r²SCAN+rVV10, 10% for rev-vdW-DF2, 12% for ωB97M-V, 15% for RPBE-D3 and 17% for HSE06-D3. In 70 random cases, two searches that were at least as thorough as this one differed by over 0.05 eV in five (by up to 1.2 eV, or about 50%), and in a sixth only one of them found a minimum with the molecule whole. So a lower structure is missed in a few per cent or more. In 25 cases, 1.3 to 2 times the area moved the energy by 0.02 eV on average (1%), and 0.19 at most. In 27 cases on nine crystalline faces, a slab half as thick again moved it by 0.01 eV on average (1%) and 0.08 at most, but on rutile TiO₂(110) the thickness moved it by up to 0.3 eV (12%).", "adsorption_energy_eV": {"r²SCAN+rVV10": -0.76, "rev-vdW-DF2": -0.72, "RPBE-D3": -0.87, "HSE06-D3": -1.18, "ωB97M-V": -0.94}, "agreement": "The 5 functionals agree on the sign. They span 0.46 eV, or 61% of r²SCAN+rVV10's value.", "log10_of_the_desorption_rate_per_s": {"about": "Only an estimate, which takes the binding energy for the barrier. Its prefactor of 1e16 per second is assumed, and could be off by two or three powers of ten. Each 0.1 eV of error in the energy is about another, and r²SCAN+rVV10 mostly binds too strongly, so the true rate is probably higher, and may lie outside the range. A reaction may come first.", "150 °C": {"r²SCAN+rVV10": 7, "range_over_the_functionals": [2, 7]}, "300 °C": {"r²SCAN+rVV10": 9, "range_over_the_functionals": [6, 10]}}, "in_r²SCAN+rVV10": {"geometry": {"about": "A bond here is a distance within 0.4 Å of the sum of two covalent radii, or 0.3 Å with H.", "binding": "No atom of it is within bonding distance of the surface, and it has no ordinary hydrogen bond.", "pair_that_comes_nearest_to_a_bond_ang": {"adsorbate H to surface S": 2.61}, "height_of_its_lowest_C_over_the_outermost_S_ang": 2.95, "its_most_changed_bonds_free_and_adsorbed_ang": {"Co–C": [[1.944, 1.932], [1.94, 1.931], [1.965, 1.973], [1.966, 1.97]], "Co–Co": [[2.445, 2.457]]}, "largest_move_in_the_slab_but_for_H_ang": {"S": 0.02}, "shortest_distance_to_its_periodic_images_ang": 4.76}, "parts_of_the_energy_eV": {"straining_the_slab": 0.0, "straining_the_adsorbate": 0.01, "between_its_periodic_images_without_the_slab": -0.02, "joining_the_two_in_those_shapes": -0.75}, "rVV10's_term_within_the_whole_eV": -0.66, "bader_charges_e": {"net_on_the_adsorbate's_atoms": -0.03}, "dipole_of_the_free_adsorbate_debye": 2.81, "shift_of_the_vacuum_level_on_adsorption_eV": 0.2, "structure": {"about": "In Å, from the slab's nearest atom, with z along the outward normal.", "cell_ang": [[12.682, 0.0, 0.0], [-6.341, 10.983, 0.0], [0.0, 0.0, 27.0]], "adsorbate": ["C 1.64 0.90 3.67", "C 1.81 -0.44 4.40", "C 3.10 -1.12 3.89", "C 1.91 -0.21 5.90", "C 0.65 -1.32 4.04", "C 0.02 -1.81 2.96", "Co -1.31 -1.24 4.24", "C -1.49 -0.99 6.00", "O -1.60 -0.83 7.13", "C -2.79 -2.05 3.67", "O -3.74 -2.57 3.29", "C -1.67 0.35 3.62", "O -1.93 1.38 3.20", "Co 0.16 -3.21 4.28", "C 1.60 -4.01 3.68", "O 2.52 -4.54 3.27", "C 0.33 -3.43 6.04", "O 0.44 -3.56 7.17", "C -1.02 -4.42 3.70", "O -1.76 -5.19 3.30", "H 2.52 1.53 3.84", "H 0.77 1.44 4.04", "H 1.52 0.76 2.60", "H 3.02 -1.36 2.82", "H 3.94 -0.44 4.02", "H 3.30 -2.04 4.44", "H 1.03 0.30 6.28", "H 2.01 -1.16 6.44", "H 2.78 0.40 6.13", "H 0.05 -1.81 1.89"], "nearest_atoms_of_the_slab": ["S 0.00 0.00 0.00", "S 1.60 -2.76 0.00", "S -1.59 -2.76 0.01", "S 3.17 -0.01 0.01", "S 1.59 2.74 0.01", "W 0.00 -1.84 -1.55", "S -4.76 -2.76 0.01", "S 3.17 -5.50 0.00", "S -1.58 2.74 0.01", "S -3.17 -5.50 0.01", "S 4.76 -2.76 0.01", "S -3.17 -0.01 0.01", "S 0.00 -5.50 0.01"]}}, "orbital_levels_from_the_vacuum_eV": {"about": "A thin slab's edges differ from a thick crystal's, and may be those of either face. An empty level within 1.2 eV of the vacuum is left out.", "r²SCAN+rVV10": {"clean_slab_over_the_whole_zone": {"highest_filled": -5.95, "lowest_empty": -3.98}, "free_adsorbate": {"highest_filled": -6.08, "lowest_empty": -3.33}, "clean_slab_on_the_mesh": {"highest_filled": -6.01, "lowest_empty": -3.9}, "with_the_adsorbate_on_the_mesh": {"highest_filled": -6.19, "lowest_empty": -4.1, "shares_of_those_on_the_adsorbate": [0.03, 0.0]}}, "HSE06": {"clean_slab_over_the_whole_zone": {"highest_filled": -6.12, "lowest_empty": -3.79}, "free_adsorbate": {"highest_filled": -6.54, "lowest_empty": -2.63}, "clean_slab_on_the_mesh": {"highest_filled": -6.19, "lowest_empty": -3.69}, "with_the_adsorbate_on_the_mesh": {"highest_filled": -6.39, "lowest_empty": -3.9, "shares_of_those_on_the_adsorbate": [0.0, 0.0]}}}, "runs_below": "They are those on the slab with its adsorbate, and any that ran out of memory. The references' had like inputs, and are left out with their warnings. The first steps were stopped after six on purpose, which the DFT code can call a failure.", "run_times": ["relaxations with a learned potential, and not DFT (78 atoms): 46 s on one shared H100.", "search for poses with the learned potential PET-MAD-S 1.6.0 and D3, 2 runs (78 atoms): 976 to 1,413 s each on 16 vCPUs (AMD EPYC, Intel Xeon).", "r²SCAN+rVV10 first steps from several poses in the DFT code, 4 runs (78 atoms): 463 to 1,409 s each on 8 vCPUs (AMD EPYC, Intel Xeon).", "r²SCAN+rVV10 relaxation, 6 runs (78 atoms): 211 to 563 s each on 8 vCPUs (AMD EPYC, Intel Xeon).", "run in the DFT code that needed more memory, 4 runs: 269 to 1,300 s each on 8 vCPUs (AMD EPYC, Intel Xeon).", "r²SCAN+rVV10 single point, 2 runs (78 atoms): 380 to 540 s each on 16 vCPUs (AMD EPYC).", "rev-vdW-DF2 and RPBE single points (78 atoms): 92 s on 8 vCPUs (AMD EPYC).", "HSE06 single point (78 atoms): 529 s on 16 vCPUs (AMD EPYC).", "run in the DFT code that needed more memory: 5,430 s on 16 vCPUs (Intel Xeon).", "ωB97M-V single point (78 atoms): 2,383 s on 32 vCPUs (Intel Xeon)."]}